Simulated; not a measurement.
{"step": "N2H4* → NH2NH* + H*", "covered_by": "Cl*, 6 in the cell, or 6.0 a nm²", "face": "Rh(111)", "about": "Part of a network of reactions for the thermal atomic layer deposition of Rh on itself. The slab was cut from the crystal at rev-vdW-DF2's lattice (a = 3.811 Å), and is 6.6 Å thick, with its lowest 50% of atoms held. In rev-vdW-DF2's tests of this slab with Cl, CO and an adatom, a finer k-mesh than the energies' moved an energy of adsorption by up to 0.01 eV (0.6%), a wider cell (where the site was the same) by 0.04 eV (2.1%), and more held layers by 0.06 eV (3.0%), where the percentages are of those energies' mean size. The clean slab has no moment in rev-vdW-DF2, but r²SCAN+rVV10 has a magnetic state that is 3 meV an atom lower, which isn't used.", "method": "Plane-wave PAW DFT in our DFT code. rev-vdW-DF2 made the structures and vibrations, from starts that learned potentials proposed, and r²SCAN+rVV10, optB88-vdW and RPBE are single points on those structures. optB88-vdW is close kin to rev-vdW-DF2, so their agreement shows little. RPBE has no dispersion, so it binds large fragments too weakly, to the slab and to each other. A star marks what is adsorbed. Energies are electronic, with no zero-point energy unless they say so. PET-MAD ran with D3 dispersion. The slab is Rh64, with its lowest 32 atoms held, in a cell of 1.01 nm² by 22.5 Å, with a dipole correction. Its k-mesh is 2×2 shifted for structures and 3×3 shifted for energies, which are extrapolated from a Gaussian smearing of 0.2 eV. Each energy had a search for lower electronic states. rev-vdW-DF2's also tested for a magnet, and the other methods have spin only where it found one. In a bond or a structure the slab's atoms are marked (s) and the layer's (l), and z is from the slab's highest atom under the layer alone. Atoms count as bonded within 1.22 times the sum of their covalent radii plus 0.1 Å, and hollows of different stacking aren't told apart. Wavenumbers are with the slab held still, so by the reduced mass the stretch of a bond to one of its atoms is too low, by up to about half where that atom is much the lighter. The layer is held still too, so the stretch of a heavy atom's bond to one of its light atoms can be several times too low. The layer's copies are spectators, and whatever the equation names is added to them. Every structure has that same count, which stay whole on the slab but are arranged anew, and its energy is taken against the layer alone, as its own search arranged it, which needn't be the lowest way. What is added can squeeze the spectators into the rest of a small cell, which can cost more than on a wide face at this coverage. Only a metal atom that is added, bare or in a complex, may bond to spectators, and not if one of its ligands is their like. Any other bond to one counts as another species, and so as another step. Whether such a layer would form, or last at a process's temperature, isn't tested here. Each reactant and product is at its lowest found, in a cell of its own with the whole layer.", "the_layer_alone_in_rev-vdW-DF2": {"copies_by_their_bonds": {"Cl to 3 Rh": 4, "Cl to 2 Rh": 2}}, "search": "The learned potential PET-MAD began 18 scans and 40 guesses with the bonds half made, tried tops in 64 further arrangements of the spectators, and refined the lowest. DFT tried 3 of its lowest paths, and a lower one may exist. Moves between sites, of the spectators too, are taken to be faster than the step.", "known_errors": ["Against 15 barriers of small molecules on Ru, Rh, Ir and NiAl, derived from measurements (three are those of functionals that match molecular beams, one of them RPBE), the mean absolute error was 0.41 eV (46% of the mean size) in rev-vdW-DF2, 0.50 (55%) in r²SCAN+rVV10, 0.35 (39%) in optB88-vdW and 0.16 (18%) in RPBE. On average rev-vdW-DF2 put the 7 from the gas 0.56 eV (77%) too low, the 5 splittings on the surface 0.29 eV (31%) too low and the 3 recombinations 0.28 eV (22%) too high. In rev-vdW-DF2, 29 differences between them of over 0.2 eV (0.87 on average) were 58% off, and 86% had the right sign. So rev-vdW-DF2 missed our pass mark (0.2 eV and 25%, with differences under 50% off and 85% right in sign). RPBE met it. Trends between faces are barely tested. No measured case had a halogen, a precursor or a large ligand, or was on Mo or a silicide.", "That check is of clean faces. Among spectators only two values were checked, water's binding among O on Ru and CO's barrier to burning among O on Rh (with 0.44 of a layer, against the measured 0.5), and the mean absolute error was 0.18 eV (20% of the mean size) in rev-vdW-DF2, 0.33 (37%) in r²SCAN+rVV10, 0.18 (21%) in optB88-vdW and 0.27 (30%) in RPBE. These are too few for a pass.", "A lower arrangement may exist. A fragment that is no step's reactant has seldom had such a start.", "Of 161 random states and tops on covered faces, a search twice as long from another seed found one lower by over 0.1 eV for 29 (18%), by 1.12 eV at most, and only a higher one for 25. It found one for 1 of the 2 that had none.", "In 14 random cases with no spin in the narrower cells, VASP's r²SCAN+rVV10 gave the saddles' heights over their two ends within 0.008 eV of this program's on average (1.0% of their mean size), and 0.04 eV at worst."], "outcome": "The top is a saddle that was converged on DFT's forces, with a negative curvature along its mode. DFT relaxations from its two sides gave the structures before and after it. Those could stop at 0.05 eV/Å, so either may be a shelf and no true minimum.", "top_above_the_reactants_eV": {"covered": {"rev-vdW-DF2": 1.23, "r²SCAN+rVV10": 1.31, "optB88-vdW": 1.29, "RPBE": 1.25, "range": "0.08 eV, 6% of their mean size (0.08 eV without RPBE)"}, "clean": {"rev-vdW-DF2": 0.83, "r²SCAN+rVV10": 0.88, "optB88-vdW": 0.86, "RPBE": 0.88}}, "top_above_the_free_molecule_eV": {"covered": {"rev-vdW-DF2": -0.55, "r²SCAN+rVV10": -0.72, "optB88-vdW": -0.55, "RPBE": 0.53, "range": "1.25 eV, 213% of their mean size (0.17 eV without RPBE)", "signs": "differ, but only by RPBE's"}, "clean": {"rev-vdW-DF2": -0.73, "r²SCAN+rVV10": -0.88, "optB88-vdW": -0.66, "RPBE": 0.28}}, "top_above_the_products_eV": {"covered": {"rev-vdW-DF2": 0.96, "r²SCAN+rVV10": 1.05, "optB88-vdW": 0.95, "RPBE": 0.91, "range": "0.14 eV, 14% of their mean size (0.10 eV without RPBE)"}, "clean": {"rev-vdW-DF2": 1.24, "r²SCAN+rVV10": 1.38, "optB88-vdW": 1.21, "RPBE": 1.16}}, "reaction_energy_eV": {"covered": {"rev-vdW-DF2": 0.27, "r²SCAN+rVV10": 0.26, "optB88-vdW": 0.33, "RPBE": 0.34, "range": "0.08 eV, 27% of their mean size (0.07 eV without RPBE)", "signs": "agree"}, "clean": {"rev-vdW-DF2": -0.4, "r²SCAN+rVV10": -0.5, "optB88-vdW": -0.35, "RPBE": -0.28}}, "rise_of_the_top_from_the_clean_face_eV": {"rev-vdW-DF2": 0.18, "r²SCAN+rVV10": 0.17, "optB88-vdW": 0.12, "RPBE": 0.25, "range": "0.13 eV, 72% of their mean size (0.06 eV without RPBE)", "signs": "agree"}, "rates": {"about": "By transition-state theory, at kT/h over the highest in free energy of the top and the two sides, with no tunnelling, diffusion or count of equivalent paths. Where two fragments meet, a constant is per site, and is to be multiplied by both coverages. The adsorbate's atoms vibrate harmonically on a rigid slab, with imaginary modes and those under 50 cm⁻¹ raised to that, which understates the entropy of what is loosely bound. They leave out the layer's own vibrations and the entropy of its arrangements.", "°C": [200, 300, 400], "forward": {"rev-vdW-DF2_zero_point_change_to_the_top_eV": -0.25, "rev-vdW-DF2_prefactor_over_the_top_at_300_°C_per_s": "1.4e+13", "log10_rate_constant_per_s": {"rev-vdW-DF2": [2.7, 4.6, 6.0], "r²SCAN+rVV10": [1.8, 3.9, 5.3], "optB88-vdW": [2.1, 4.1, 5.5], "RPBE": [2.4, 4.4, 5.8], "range": [0.9, 0.7, 0.7], "range_without_RPBE": [0.9, 0.7, 0.7]}}, "backward": {"rev-vdW-DF2_zero_point_change_to_the_top_eV": -0.09, "rev-vdW-DF2_prefactor_over_the_top_at_300_°C_per_s": "2.7e+13", "log10_rate_constant_per_s": {"rev-vdW-DF2": [4.0, 5.8, 7.0], "r²SCAN+rVV10": [3.1, 5.0, 6.3], "optB88-vdW": [4.1, 5.8, 7.0], "RPBE": [4.5, 6.2, 7.3], "range": [1.4, 1.2, 1.0], "range_without_RPBE": [1.0, 0.8, 0.7]}}, "from_the_gas": {"about": "Of an ideal gas that is trapped at every collision, and then either leaves or takes this step, on 15 sites a nm². It assumes a free way to where the path begins, which may be a ready hole in the layer, so the real chance may be orders of magnitude lower.", "collisions_per_site_and_s_at_10_Pa": [14000.0, 13000.0, 12000.0], "log10_chance_per_collision_if_the_way_in_is_free": {"rev-vdW-DF2": [0.0, 0.0, -0.1], "r²SCAN+rVV10": [0.0, 0.0, 0.0], "optB88-vdW": [0.0, 0.0, -0.1], "RPBE": [-8.7, -7.9, -7.3], "range": [8.7, 7.9, 7.3], "range_without_RPBE": [0.0, 0.0, 0.1]}}}, "in_rev-vdW-DF2": {"apart": {"N2H4*": "N to 1 Rh (×2)", "H*": "H to 3 Rh", "NH2NH*": "N to 2 Rh; N to 1 Rh"}, "along_the_path": {"before": {"eV_against_the_top_on_the_structures_mesh": -1.15, "parting_N4–H6_Å": 1.03, "bonded": "N to 1 Rh (×2)"}, "top": {"eV_against_the_top_on_the_structures_mesh": 0.0, "parting_N4–H6_Å": 1.57, "bonded": "N to 1 Rh (×2); H to 1 Rh"}, "after": {"eV_against_the_top_on_the_structures_mesh": -0.59, "parting_N4–H6_Å": 3.38, "bonded": "N to 1 Rh (×2); H to 3 Rh"}}, "at_the_top": {"bonds_to_the_slab_Å": {"N1–Rh(s)": [2.13], "N4–Rh(s)": [2.06], "H6–Rh(s)": [1.72]}, "own_bonds_Å": {"N1–H2": 1.03, "N1–H3": 1.03, "N1–N4": 1.43, "N4–H5": 1.03}, "bader_charge_e": 0.09, "bader_charges_e": {"N1": -0.65, "H2": 0.41, "H3": 0.41, "N4": -0.61, "H5": 0.38, "H6": 0.14}, "work_function_eV": {"the_layer_alone": 5.45, "with_it": 5.12}, "wavenumbers_cm-1": "910i 151 205 291 379 447 579 584 636 899 1068 1071 1132 1292 1529 3253 3306 3348", "to_the_nearest_spectators_Å": ["H3–Cl(l) 2.62", "H3–Cl(l) 2.72", "H2–Cl(l) 2.95"], "structure_Å": "N1 0.00 0.00 2.04; H2 -0.68 -0.64 2.47; H3 0.90 -0.06 2.54; N4 -0.49 1.34 1.97; H5 -1.26 1.51 2.63; H6 0.65 2.20 1.29; Rh(s) 0.34 -0.59 0.02; Rh(s) -0.94 1.71 -0.01; Rh(s) 1.75 1.78 0.04; Cl(l) 3.20 1.00 1.87; Cl(l) 1.91 -2.58 2.30; Cl(l) -3.60 -0.59 2.00"}}, "doubts": ["The barrier to getting through the layer from the gas has no estimate here, and may be what limits this step."], "run_times": ["a search for a fragment's layers with the learned potential PET-MAD (80 atoms): 1,320 s on 16 vCPUs (AMD EPYC).", "anneals by molecular dynamics, and relaxations with a learned potential, and not DFT (70 atoms): 82 s on one shared H100.", "relaxations with a learned potential, and not DFT (70 atoms): 1 s on one shared H100.", "rev-vdW-DF2 relaxation of a slab in our DFT code, 4 runs (70 atoms): 43 to 54 s each on 16 vCPUs (AMD EPYC).", "rev-vdW-DF2 single point on a slab in our DFT code, with a search for lower electronic states, 3 runs (70 to 76 atoms): 22 to 249 s each on 16 vCPUs (AMD EPYC).", "a search for a fragment's poses with the learned potential PET-MAD (70 atoms): 148 s on 16 vCPUs (AMD EPYC).", "a search for a step's saddles with the learned potential PET-MAD, 2 runs (70 to 76 atoms): 1,057 to 1,084 s each on 16 vCPUs (AMD EPYC, Intel Xeon).", "a search for a fragment's poses among spectators with the learned potential PET-MAD (76 atoms): 407 s on 16 vCPUs (AMD EPYC).", "rev-vdW-DF2 search for a saddle and its ends in our DFT code, with the learned potential PET-MAD choosing the steps (76 atoms): 732 s on 16 vCPUs (AMD EPYC).", "r²SCAN+rVV10 single point on a slab in our DFT code, with a search for lower electronic states, 2 runs (70 to 76 atoms): 106 to 504 s each on 16 vCPUs (AMD EPYC, Intel Xeon).", "optB88-vdW single point on a slab in our DFT code, with a search for lower electronic states, 2 runs (70 to 76 atoms): 40 to 57 s each on 16 vCPUs (AMD EPYC).", "RPBE single point on a slab in our DFT code, with a search for lower electronic states, 2 runs (70 to 76 atoms): 27 to 160 s each on 16 vCPUs (AMD EPYC, Intel Xeon).", "rev-vdW-DF2 force constants of an adsorbate by finite differences in our DFT code (76 atoms): 377 s on 16 vCPUs (AMD EPYC)."]}